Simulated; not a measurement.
{"formula": "CsCu2ICl2", "space_group": "P2_1/m", "property": "electric field gradients and quadrupole couplings", "method": {"name": "r²SCAN+rVV10", "program": "dft", "known_error": "In our tests on 74 crystals, 83 quadrupole couplings of various elements lay typically 10% from the measured ones, and within 25% four times in five, though small ones can be far off."}, "notes": ["The gradients are for atoms at rest. Vzz is the tensor's principal value of largest size. A coupling is the size of eQVzz/h, for the isotope's tabulated quadrupole moment Q (Stone, IAEA, INDC(NDS)-0833, 2021). A site's number counts its element's sites in the structure's order.", "Spin–orbit coupling is left out, which can move the gradients at and beside I. In our tests it moved some heavy elements' by next to nothing, and Bi's in Bi₂Se₃ by over half.", "The remaining notes are on the crystal's structure and ground state.", "r²SCAN+rVV10 puts Cu's and Ag's filled d levels too high, so such a compound's gap is typically 1 to 2 eV too narrow, and can close."], "caution": "Some of these results are doubtful; see the notes after them.", "structure": {"cell": {"a": 7.481, "b": 5.538, "c": 8.487, "beta": 110.19}, "sites": [["Cs", "2e", 0.1654, 0.25, 0.3586], ["Cu", "4f", 0.3878, 0.5088, 0.8501], ["I", "2e", 0.7015, 0.25, 0.9151], ["Cl", "2e", 0.1226, 0.25, 0.7494], ["Cl", "2e", 0.6393, 0.25, 0.3839]], "relaxed_in": "r²SCAN+rVV10", "starting_structure": "a calculated one from the Materials Project"}, "values": {"sites": {"Cs": {"Vzz_1e21_V_per_m2": 2.57, "asymmetry": 0.75, "isotope": "133Cs", "quadrupole_coupling_size_MHz": 0.213, "highest_NQR_line_MHz": 0.043}, "Cu": {"Vzz_1e21_V_per_m2": 2.78, "asymmetry": 0.68, "Vzz_axis": "at 88° to its shortest bond (to Cl)", "isotope": "63Cu", "quadrupole_coupling_size_MHz": 14.8, "highest_NQR_line_MHz": 7.94}, "I": {"Vzz_1e21_V_per_m2": 25.6, "asymmetry": 0.53, "isotope": "127I", "quadrupole_coupling_size_MHz": 426, "highest_NQR_line_MHz": 122}, "Cl1": {"Vzz_1e21_V_per_m2": -7.3, "asymmetry": 0.87, "isotope": "35Cl", "quadrupole_coupling_size_MHz": 14.4, "highest_NQR_line_MHz": 8.06}, "Cl2": {"Vzz_1e21_V_per_m2": 8.37, "asymmetry": 0.79, "isotope": "35Cl", "quadrupole_coupling_size_MHz": 16.5, "highest_NQR_line_MHz": 9.09}}}, "ground_state": {"method": "r²SCAN+rVV10", "program": "dft", "energy_above_hull_meV_per_atom": 0, "magnetic_order": "none"}, "notes_on_the_results": {"notes": ["By Löwdin's projections, Cu's d orbitals hold 9.88 electrons, and dxy + dx²−y² − (dxz + dyz)/2 − dz² is +0.01, with z along the axis of Vzz. These counts move charge from anions to cations, so they compare only between sites with like neighbours, and to about 0.03 electron. A positive imbalance makes Vzz more positive, but uneven p orbitals, which aren't counted, often outweigh it.", "Where the asymmetry is near 1, Vzz's sign and axis say little."]}, "run_times": {"this_property": ["r²SCAN+rVV10 single point with electric field gradients (12 atoms, 120 k-points): 9 s on 16 vCPUs (AMD EPYC).", "r²SCAN+rVV10 single point (12 atoms, 120 k-points): 14 s on 16 vCPUs (AMD EPYC).", "Together these used 6.1 vCPU-minutes."]}}